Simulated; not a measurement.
{"formula": "Cr5Si3", "space_group": "I4/mcm", "property": "dilute substitutional solute", "of": {"solute": "B", "on_the_site_of": "Si"}, "method": {"name": "r²SCAN supercell, relaxed in a fixed cell and corrected for its strain", "program": "dft", "known_error": "In pure non-magnetic metals, plain r²SCAN missed 22 measured heats of solution by 0.13 eV on average and up to 0.5, 32 changes of volume by 0.6 Å³ and up to 3.8, with transition metals' the worst, and 18 bindings with a vacancy by 0.07 eV and up to 0.2, and all three heats at saturation were 0.3 to 0.7 eV too high; no compound was checked; no magnet was checked in this functional."}, "notes": ["One atom of B took the place of one of Si in an antiferromagnetic supercell of 64 atoms that repeats every 9.3 Å, and the atoms were relaxed in the fixed cell. Each of two unlike sites was calculated.", "An element's sites are numbered in the order in which the structure lists them.", "The remaining notes are on the crystal's structure and ground state.", "A real form can lie above another if it is made at high pressure or temperature. DFT can also misrank two forms, as r²SCAN puts rutile above anatase, and hcp Co above bcc.", "r²SCAN puts the magnetic metals Cr, Fe and Co too low in energy beside many of their compounds, so one that has been made can seem unstable, most of all where that element is among its competing phases.", "r²SCAN can give a metal moments that are too large, or that the real one lacks, and can choose the wrong order."], "caution": "Some of these results are doubtful; see the notes after them.", "values": {"replaces": "Si", "site": ["Si", "4a", 0, 0, 0.25], "heat_of_solution_from_its_element_eV": -0.23, "chemical_potential_of_the_replaced_atom_for_that_heat_from_its_element_eV": -0.35, "heat_of_solution_at_saturation_eV": 0.52, "change_of_volume_Å3_per_solute_atom": -8.2}, "structure": {"cell": {"a": 9.172, "c": 4.637}, "sites": [["Cr", "4b", 0, 0.5, 0.25], ["Cr", "16k", 0.078, 0.2262, 0], ["Si", "4a", 0, 0, 0.25], ["Si", "8h", 0.1647, 0.6647, 0]], "relaxed_in": "r²SCAN", "starting_structure": "a measured one from the Crystallography Open Database"}, "ground_state": {"method": "r²SCAN", "program": "dft", "energy_above_hull_meV_per_atom": 26, "magnetic_order": "antiferromagnetic"}, "notes_on_the_results": {"notes": ["Its heat of solution on Si1 is −0.23 eV, counted from α-rhombohedral B (space group R-3m), so dissolving it gives off heat. That is for the growth of the host that favours the solute most, with a chemical potential, counted from the element at 0 K, of −0.35 eV for Si, in equilibrium with solid Cr₃Si from the Materials Project and solid CrSi₂ from the Materials Project. The heat would be 0.53 eV on Si2. At saturation the heat on Si1 is 0.52 eV, with chemical potentials, counted from the elements at 0 K, of −0.75 eV for B and −0.35 eV for Si, in equilibrium with solid Cr₃Si from the Materials Project, solid CrSi₂ from the Materials Project and solid CrB from the Materials Project. The higher the heat at saturation, the less dissolves there. The other elements' sites weren't calculated, and may be cheaper.", "With the B on Si1, relaxing moves the nearest atoms: 2 Si by 0.09 Å inwards; 8 Cr by 0.07 Å inwards. The B stays on the site, and as nearest neighbours has 2 Si at 2.23 Å and 8 Cr at 2.39 to 2.42 Å. By the cell's stress and the host's bulk modulus, each atom of B would shrink the crystal by 8.2 Å³, or 67% of a mean atom's volume. For the fixed cell's strain, 0.03 eV has been taken off its energy there. For a large misfit, larger cells changed the heats by up to 0.2 eV in our three tests, and may change them by more. The B has next to no moment.", "On Si2 the B would change the volume by −5.5 Å³, and has 10 Cr at 2.25 to 2.59 Å.", "No site between the atoms was calculated, and B usually prefers one in a metal. Each cell was relaxed again after the B had been pushed 0.3 Å off its place, so that no symmetry could hold it. That gained no more than 0.02 eV. A lower form may still have been missed. Zero-point motion and the entropy of vibrations are left out.", "The remaining notes are on the crystal's structure and ground state.", "The crystal lies 26 meV per atom above another structure of this formula, one built by analogy with a form of Mn₅Si₃, in space group P6_3/mcm.", "In its magnetic order, a distortion strains the crystal by up to 0.6% and shifts atoms by up to 0.04 Å, which is averaged out in the structure that is given."]}, "run_times": {"this_property": ["Choice of a supercell: 3 s on 16 vCPUs (AMD EPYC).", "r²SCAN single point (16 atoms, 960 k-points, spin-polarised): 3.1 min on 16 vCPUs (AMD EPYC).", "r²SCAN single point, 4 runs (spin-polarised): from 99 s (16 atoms, 960 k-points) to 8.2 min (64 atoms, 240 k-points) on 16 vCPUs (AMD EPYC), summing to 19 min.", "r²SCAN relaxation in a fixed cell, 6 runs (64 atoms, 3×3×3 k-mesh, spin-polarised): from 1.9 min (5 steps) to 5.1 min (13 steps) on 16 vCPUs (AMD EPYC), summing to 20 min.", "Together these used 11 vCPU-hours.", "Its runs, timed or not, include those on the perfect crystal, but not any shared ones behind its elements' energies and its competing phases."]}}